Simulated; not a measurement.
{"fragment": "OH", "formula": "HO", "covered_by": "CO*, 8 in the cell, or 7.1 a nm²", "face": "Mo(110)", "about": "Part of a network of reactions for the thermal atomic layer deposition of Mo on itself. The slab was cut from the crystal at rev-vdW-DF2's lattice (a = 3.149 Å), and is 6.7 Å thick, with its lowest 50% of atoms held. In rev-vdW-DF2's tests of this slab with Cl, CO and an adatom, a finer k-mesh than the energies' moved an energy of adsorption by up to 0.03 eV (1.5%), a wider cell (where the site was the same) by 0.02 eV (0.8%), and more held layers by 0.02 eV (0.9%), where the percentages are of those energies' mean size. ", "method": "Plane-wave PAW DFT in our DFT code. rev-vdW-DF2 made the structures and vibrations, from starts that learned potentials proposed, and r²SCAN+rVV10, optB88-vdW and RPBE are single points on those structures. optB88-vdW is close kin to rev-vdW-DF2, so their agreement shows little. RPBE has no dispersion, so it binds large fragments too weakly, to the slab and to each other. A star marks what is adsorbed. Energies are electronic, with no zero-point energy unless they say so. PET-MAD ran with D3 dispersion. The slab is Mo64, with its lowest 32 atoms held, in a cell of 1.12 nm² by 22.5 Å, with a dipole correction. Its k-mesh is 2×2 shifted for structures and 3×3 for energies, which are extrapolated from a Gaussian smearing of 0.2 eV. Each energy had a search for lower electronic states. rev-vdW-DF2's also tested for a magnet, and the other methods have spin only where it found one. In a bond or a structure the slab's atoms are marked (s) and the layer's (l), and z is from the slab's highest atom under the layer alone. Atoms count as bonded within 1.22 times the sum of their covalent radii plus 0.1 Å, and hollows of different stacking aren't told apart. Wavenumbers are with the slab held still, so by the reduced mass the stretch of a bond to one of its atoms is too low, by up to about half where that atom is much the lighter. The layer is held still too, so the stretch of a heavy atom's bond to one of its light atoms can be several times too low. The layer's copies are spectators, and whatever the equation names is added to them. Every structure has that same count, which stay whole on the slab but are arranged anew, and its energy is taken against the layer alone, as its own search arranged it, which needn't be the lowest way. What is added can squeeze the spectators into the rest of a small cell, which can cost more than on a wide face at this coverage. Only a metal atom that is added, bare or in a complex, may bond to spectators, and not if one of its ligands is their like. Any other bond to one counts as another species, and so as another step. Whether such a layer would form, or last at a process's temperature, isn't tested here.", "the_layer_alone_in_rev-vdW-DF2": {"copies_by_their_bonds": {"C to 3 Mo": 8}}, "known_errors": ["Against 9 binding energies of H, O and small molecules on Ru, Rh and Ir, derived from measurements, the mean absolute error was 0.33 eV (29% of the mean size) in rev-vdW-DF2, 0.49 (43%) in r²SCAN+rVV10, 0.33 (29%) in optB88-vdW and 0.29 (25%) in RPBE. In rev-vdW-DF2, all of them were too strong. RPBE's error is mostly that of NH₃ and two alkanes, which it binds too weakly or not at all. In rev-vdW-DF2, 7 differences between them of over 0.2 eV (0.61 on average) were 25% off, and 100% had the right sign. So rev-vdW-DF2 missed our pass mark (0.2 eV and 25%, with differences under 50% off and 85% right in sign). Trends between faces are barely tested. No measured case had a halogen, a precursor or a large ligand, or was on Mo or a compound.", "That check is of clean faces. Among spectators only two values were checked, water's binding among O on Ru and CO's barrier to burning among O on Rh (with 0.44 of a layer, against the measured 0.5), and the mean absolute error was 0.18 eV (20% of the mean size) in rev-vdW-DF2, 0.33 (37%) in r²SCAN+rVV10, 0.18 (21%) in optB88-vdW and 0.27 (30%) in RPBE. These are too few for a pass.", "A lower arrangement may exist. A fragment that is no step's reactant has seldom had such a start.", "Of 161 random states and tops on covered faces, a search twice as long from another seed found one lower by over 0.1 eV for 29 (18%), by 1.12 eV at most, and only a higher one for 25. It found one for 1 of the 2 that had none.", "In 14 random cases with no spin in the narrower cells, VASP's r²SCAN+rVV10 gave the saddles' heights over their two ends within 0.008 eV of this program's on average (1.0% of their mean size), and 0.04 eV at worst."], "search": "The learned potential PET-MAD relaxed 72 starts, and then 32 changes to the lowest. Some were set aside, as it bonded to a spectator (2 starts). Another learned potential relaxed the lowest again. DFT relaxed 5 of the proposed structures.", "reaction": "H2O(g) → OH* + 0.5 H2(g)", "its_energy_eV": {"covered": {"rev-vdW-DF2": -1.44, "r²SCAN+rVV10": -1.63, "optB88-vdW": -1.54, "RPBE": -0.83, "range": "0.80 eV, 59% of their mean size (0.19 eV without RPBE)", "signs": "agree"}, "clean": {"rev-vdW-DF2": -1.41, "r²SCAN+rVV10": -1.56, "optB88-vdW": -1.47, "RPBE": -0.88}}, "rise_from_the_clean_face_eV": {"rev-vdW-DF2": -0.03, "r²SCAN+rVV10": -0.07, "optB88-vdW": -0.08, "RPBE": 0.05, "range": "0.13 eV, of values near zero (0.05 eV without RPBE)", "signs": "differ, but only by RPBE's"}, "in_rev-vdW-DF2": {"bonded": "O to 3 Mo", "bonded_on_the_clean_face": "O to 3 Mo", "bonds_to_the_slab_Å": {"O1–Mo(s)": [2.12, 2.21, 2.22]}, "own_bonds_Å": {"O1–H2": 0.98}, "bader_charge_e": -0.57, "bader_charges_e": {"O1": -1.18, "H2": 0.61}, "work_function_eV": {"the_layer_alone": 6.35, "with_it": 6.07}, "wavenumbers_cm-1": "270 298 453 611 654 3541", "to_the_nearest_spectators_Å": ["O1–C(l) 3.05", "O1–C(l) 3.16", "O1–C(l) 3.23"], "structure_Å": "O1 0.00 0.00 1.27; H2 -0.05 -0.02 2.25; Mo(s) 1.50 0.89 -0.10; Mo(s) -0.23 -1.67 -0.15; Mo(s) -1.25 0.98 -0.14; C(l) -3.03 0.13 1.60; C(l) 1.35 2.83 1.70; C(l) 3.22 -0.11 1.44"}, "run_times": ["a search for a fragment's layers with the learned potential PET-MAD (104 atoms): 2,762 s on 16 vCPUs (AMD EPYC).", "anneals by molecular dynamics, and relaxations with a learned potential, and not DFT (80 atoms): 121 s on one shared H100.", "relaxations with a learned potential, and not DFT, 2 runs (80 to 82 atoms): 1 s each on one shared H100.", "rev-vdW-DF2 relaxation of a slab in our DFT code, 9 runs (80 to 82 atoms): 62 to 343 s each on 16 vCPUs (AMD EPYC, Intel Xeon).", "rev-vdW-DF2 single point on a slab in our DFT code, with a search for lower electronic states, 3 runs (80 to 82 atoms): 67 to 498 s each on 16 vCPUs (AMD EPYC, Intel Xeon).", "a search for a fragment's poses with the learned potential PET-MAD (66 atoms): 62 s on 16 vCPUs (AMD EPYC).", "a search for a fragment's poses among spectators with the learned potential PET-MAD (82 atoms): 378 s on 16 vCPUs (AMD EPYC).", "r²SCAN+rVV10 single point on a slab in our DFT code, with a search for lower electronic states, 2 runs (80 to 82 atoms): 118 to 233 s each on 16 vCPUs (AMD EPYC, Intel Xeon).", "optB88-vdW single point on a slab in our DFT code, with a search for lower electronic states, 2 runs (80 to 82 atoms): 43 to 104 s each on 16 vCPUs (AMD EPYC, Intel Xeon).", "RPBE single point on a slab in our DFT code, with a search for lower electronic states, 2 runs (80 to 82 atoms): 37 to 177 s each on 16 vCPUs (AMD EPYC, Intel Xeon).", "rev-vdW-DF2 force constants of an adsorbate by finite differences in our DFT code (82 atoms): 244 s on 16 vCPUs (Intel Xeon)."]}